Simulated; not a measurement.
{"formula": "Ba2Ti11O24", "space_group": "P1", "property": "Bader charges", "method": {"name": "r²SCAN, with Bader's analysis of the density", "program": "our DFT code", "known_error": "In our tests on over 100 crystals, our DFT code's and VASP's mean charges of an element differed by 0.01 e in the median, and by about 0.3 e at most, in perchlorates, where our DFT code's match a calculation with all the electrons."}, "notes": ["Sites are numbered by element in the order of the structure's list, and are given only where an element's atoms differ by 0.05 e or more.", "A Bader charge is not an oxidation state: in a salt it's usually smaller, and in an alloy it also counts how the atoms share the space.", "Our own script averages the atoms' charges, and gives any maximum of the density on a bond between two like atoms of a non-metal or metalloid to those atoms.", "The remaining notes are on the crystal's structure and ground state.", "In a wide-gap oxide of Ti, V, Nb, Ta, Mo or W, the gap in r²SCAN is typically 0 to 15% below the measured edge of absorption, by our tests."], "structure": {"cell": {"a": 7.144, "b": 7.418, "c": 8.898, "alpha": 77.91, "beta": 77.63, "gamma": 84.85}, "sites": [["Ba", "1a", -0.0036, -0.0166, 0.0109], ["Ba", "1a", 0.0157, 0.0104, 0.4391], ["Ti", "1a", 0.2054, 0.5427, 0.7561], ["Ti", "1a", 0.2117, 0.541, 0.4204], ["Ti", "1a", 0.2197, 0.5194, 0.0925], ["Ti", "1a", 0.5, 0.1664, 0.9462], ["Ti", "1a", 0.4989, 0.1859, 0.6048], ["Ti", "1a", 0.5209, 0.1694, 0.2651], ["Ti", "1a", 0.5349, 0.8195, 0.4817], ["Ti", "1a", 0.5348, 0.8181, 0.8375], ["Ti", "1a", 0.8258, 0.4906, 0.3245], ["Ti", "1a", 0.8278, 0.4848, 0.004], ["Ti", "1a", 0.8415, 0.4577, 0.6691], ["O", "1a", 0.0464, 0.641, 0.931], ["O", "1a", 0.0474, 0.6461, 0.603], ["O", "1a", 0.0544, 0.6497, 0.2641], ["O", "1a", 0.3218, 0.3952, 0.5963], ["O", "1a", 0.3264, 0.395, 0.9247], ["O", "1a", 0.3398, 0.4068, 0.2626], ["O", "1a", 0.3632, 0.0905, 0.1489], ["O", "1a", 0.3655, 0.0658, 0.8159], ["O", "1a", 0.3735, 0.0702, 0.4731], ["O", "1a", 0.3507, 0.7287, 0.0121], ["O", "1a", 0.3564, 0.7392, 0.3896], ["O", "1a", 0.3777, 0.7274, 0.6969], ["O", "1a", 0.6486, 0.2859, 0.7236], ["O", "1a", 0.6595, 0.2865, 0.4011], ["O", "1a", 0.6694, 0.2695, 0.0569], ["O", "1a", 0.6514, 0.9482, 0.6178], ["O", "1a", 0.6678, 0.9567, 0.9271], ["O", "1a", 0.6882, 0.9641, 0.2993], ["O", "1a", 0.7062, 0.6075, 0.8319], ["O", "1a", 0.7131, 0.618, 0.4952], ["O", "1a", 0.7141, 0.6061, 0.1613], ["O", "1a", 0.9808, 0.3551, 0.8253], ["O", "1a", 0.9846, 0.3567, 0.1634], ["O", "1a", 0.9841, 0.3625, 0.4936]], "relaxed_in": "r²SCAN", "starting_structure": "a calculated one from the Materials Project"}, "values": {"mean_charges_e": {"Ba": 1.7, "Ti": 2.33, "O": -1.21}, "charges_of_unlike_sites_e": {"O1": -1.24, "O2": -1.25, "O3": -1.26, "O4": -1.22, "O5": -1.22, "O6": -1.21, "O7": -1.14, "O8": -1.24, "O9": -1.25, "O10": -1.12, "O11": -1.12, "O12": -1.21, "O13": -1.21, "O14": -1.24, "O15": -1.26, "O16": -1.26, "O17": -1.16, "O18": -1.18, "O19": -1.22, "O20": -1.23, "O21": -1.07, "O22": -1.23, "O23": -1.26, "O24": -1.26}, "mean_basin_volumes_Å3": {"Ba": 25.6, "Ti": 6.9, "O": 13.4}}, "ground_state": {"method": "r²SCAN", "program": "our DFT code", "energy_above_hull_meV_per_atom": 29, "magnetic_order": "none"}, "run_times": {"this_property": ["Our DFT code, r²SCAN single point with Bader charges (37 atoms, 100 k-points): 55 s on 16 vCPUs (AMD EPYC)."]}}